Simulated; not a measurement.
{"formula": "HfZr2Ni4As4", "space_group": "Pm", "property": "plasma frequency and Fermi velocity", "method": {"name": "r²SCAN", "program": "The DFT code and BoltzTraP2 26.3.1", "known_error": "In our tests on 28 metals, its plasma frequencies missed the measured ones by 13% in the median and were mostly too high, most of all in the magnets Fe and FeSn, at 1.7 and 2.6 times the measured."}, "notes": ["BoltzTraP2 interpolated the bands from 819 irreducible k-points. The sums over the Fermi surface are at 300 K, without spin–orbit coupling. The plasma frequency is Drude's, unscreened. All electrons are taken to have one mean free path λ, which isn't calculated. Correlations that make electrons heavier are left out."], "caution": "Some of these results are doubtful; see the notes after them.", "values": {"plasma_frequency_eV": 1.12, "rms_fermi_velocity_1e5_m_per_s": 2.17, "resistivity_times_mean_free_path_1e-16_ohm_m2": 91.6, "lowest_plasma_frequency_eV": 0.86, "highest_plasma_frequency_eV": 1.29, "resistivity_times_mean_free_path_along_best_axis_1e-16_ohm_m2": 69.5, "resistivity_times_mean_free_path_along_worst_axis_1e-16_ohm_m2": 145}, "structure": {"cell": {"a": 6.433, "b": 3.808, "c": 7.194, "beta": 90.11}, "sites": [["Hf", "1a", 0, 0, 0], ["Zr", "1b", 0.0476, 0.5, 0.6223], ["Zr", "1b", 0.5397, 0.5, 0.4856], ["Ni", "1a", 0.3704, 0, 0.7516], ["Ni", "1a", 0.8843, 0, 0.3668], ["Ni", "1b", 0.1393, 0.5, 0.246], ["Ni", "1b", 0.6655, 0.5, 0.8675], ["As", "1a", 0.2591, 0, 0.4105], ["As", "1a", 0.75, 0, 0.6883], ["As", "1b", 0.2966, 0.5, 0.9399], ["As", "1b", 0.7613, 0.5, 0.1826]], "relaxed_in": "r²SCAN", "starting_structure": "a calculated one from the Open Quantum Materials Database"}, "ground_state": {"method": "r²SCAN", "program": "dft", "energy_above_hull_meV_per_atom": 32, "magnetic_order": "none"}, "notes_on_the_results": {"notes": ["The plasma frequency is 1.29 eV along b, 1.17 at 21° from c and 0.86 at 21° from the normal to the bc plane, with a root mean square of 1.12. On their own k-mesh, these sums have 0.16 states per eV and atom at the Fermi level.", "The resistivity times λ is 69.5 × 10⁻¹⁶ Ω m² along b, 87.5 at 20° from [10−1] and 145 at 22° from the normal to the bc plane, with a harmonic mean of 91.6.", "In this method it has few carriers, whose number rests on a slight overlap of the bands, so these figures are only rough."]}, "run_times": {"this_property": ["r²SCAN single point with band energies, 5 runs (11 atoms, 240 k-points): from 17 s (bands at 124 k-points) to 50 s (bands at 819 k-points) on 16 vCPUs (AMD EPYC), summing to 2.9 min.", "BoltzTraP2, band interpolation and Boltzmann transport, 3 runs (11 atoms, 4 bands): from 3 s (124 irreducible k-points) to 5 s (819 irreducible k-points) on 4 vCPUs (AMD EPYC), summing to 11 s.", "Together these used 47 vCPU-minutes."]}}